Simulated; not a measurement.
{"formula": "BaWO4", "space_group": "P2_1/m", "property": "band gap under pressure", "method": {"name": "r²SCAN, from cells of slightly less and more volume with the shape and atoms relaxed, at 0 K", "program": "dft", "known_error": "In our tests of r²SCAN on nine mostly stiff crystals without moments, the gap's dE/d ln V was on average 1.0 eV from the measured one and its dE/dP 7 meV per GPa, though a soft crystal's error per GPa can be many times that."}, "notes": ["The slopes leave out spin–orbit coupling, which can change them.", "The remaining notes are on the crystal's structure and ground state.", "The gap in r²SCAN is typically 20 to 30% too narrow, by our tests."], "values": {"gap_slope_with_pressure_meV_per_GPa": 36.1, "gap_slope_with_log_volume_eV": -1.64, "least_direct_gap_slope_with_log_volume_eV": -1.64, "hydrostatic_bulk_modulus_GPa": 45.3}, "measured": ["Measured on BaWO4 (scheelite, I41/a): bulk modulus 52 GPa (300 K, powder x-ray diffraction under pressure).", "Measured on BaWO4 (scheelite, I41/a): bulk modulus 57 GPa (powder x-ray diffraction under pressure).", "Measured on BaWO4 (I41/a): bulk modulus 57 GPa.", "Measured on BaWO4 (scheelite, I41/a): pressure slope of the gap 8.9 meV/GPa (direct gap)."], "structure": {"cell": {"a": 4.336, "b": 5.689, "c": 7.541, "beta": 105.26}, "sites": [["Ba", "2e", 0.3186, 0.25, 0.6908], ["W", "2e", 0.1696, 0.25, 0.1836], ["O", "2a", 0, 0, 0], ["O", "2e", 0.5718, 0.25, 0.167], ["O", "4f", 0.1888, 0.0237, 0.3563]], "relaxed_in": "r²SCAN", "starting_structure": "a calculated one from the Materials Project"}, "ground_state": {"method": "r²SCAN", "program": "dft", "energy_above_hull_meV_per_atom": 85, "band_gap_eV": 2.91, "band_gap_with_spin_orbit_eV": 2.83, "magnetic_order": "none"}, "notes_on_the_results": {"notes": ["With 2% less and more volume (steps of 0.02 in ln V), and the shape and atoms relaxed, the pressure changes by +0.92 and −0.89 GPa, which is a bulk modulus of 45.3 GPa. Each 1% of volume changes a by 0.80%, b by −0.20% and c by 0.39%, and the angles too.", "The r²SCAN gap changes by +36 meV when squeezed and by −30 meV when stretched, so dE/d ln V is −1.64 eV and dE/dP is 36.1 meV per GPa.", "The gap stays direct, so the least direct gap has nearly the same slope.", "The remaining notes are on the crystal's structure and ground state.", "The crystal lies 85 meV per atom above another structure of this formula, one from the Materials Project in space group I4_1/a."]}, "run_times": {"this_property": ["r²SCAN relaxation in a fixed cell, 7 runs (12 atoms, 216 k-points): from 7 s (5 steps) to 47 s (6 steps) on 16 vCPUs, summing to 2.4 min.", "r²SCAN single point with band energies, 3 runs (12 atoms, 48 k-points, bands at 74 k-points): 20 s each on 4 vCPUs (Intel Xeon), summing to 60 s.", "Together these used 42 vCPU-minutes."]}}